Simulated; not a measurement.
{"formula": "V6Cr5Ni", "space_group": "Immm", "property": "magnetic moments under pressure", "method": {"name": "r²SCAN, from cells of slightly less and more volume with the shape and atoms relaxed, at 0 K", "program": "dft", "known_error": "In our tests of r²SCAN on three strongly magnetic metals, the net moment's fall with pressure was within 12% of the measured one in two of them, but three times too small in YFe₂, and in 29 crystals whose d ln m/d ln V was 1 or more, another meta-GGA found no magnetic order in half, and typically differed by a factor of two in the rest."}, "notes": ["r²SCAN can give V, Cr or Mn moments that are too large, or that the real metal lacks, and may then make it far too soft. In one test, on ten metals in which a third or more of the atoms were of those elements and had at least 1 μB, three bulk moduli were 24 to 43% below the measured ones, and the rest within 18%.", "The remaining notes are on the crystal's structure and ground state.", "r²SCAN puts the magnetic metals Cr, Fe and Co too low in energy beside many of their compounds, so one that has been made can seem unstable, most of all where that element is among its competing phases.", "r²SCAN can give a metal moments that are too large, or that the real one lacks, and can choose the wrong order."], "structure": {"cell": {"a": 4.149, "b": 5.87, "c": 12.398}, "sites": [["V", "4g", 0, 0.2462, 0], ["V", "8l", 0, 0.2514, 0.3328], ["Cr", "2b", 0, 0.5, 0.5], ["Cr", "4i", 0, 0, 0.1669], ["Cr", "4j", 0.5, 0, 0.3359], ["Ni", "2c", 0.5, 0.5, 0]], "relaxed_in": "r²SCAN", "starting_structure": "a calculated one from the Alexandria database"}, "values": {"log_moment_slope_with_log_volume": 4.35, "hydrostatic_bulk_modulus_GPa": 141}, "ground_state": {"method": "r²SCAN", "program": "dft", "energy_above_hull_meV_per_atom": 37, "magnetic_order": "ferrimagnetic"}, "notes_on_the_results": {"notes": ["With 2% less and more volume (steps of 0.02 in ln V), and the shape and atoms relaxed, in the same magnetic order, the pressure changes by +2.94 and −2.68 GPa, which is a bulk modulus of 141 GPa. Each 1% of volume changes a by 0.33%, b by 0.32% and c by 0.35%.", "The integral of the spin density's size, which is 1.34 μB per atom, changes by −9.08% when squeezed and by +8.34% when stretched, so d ln m/d ln V is 4.35. The net moment changes by +0.019 and +0.007 μB per formula unit."]}, "run_times": {"this_property": ["r²SCAN relaxation in a fixed cell, 6 runs (12 atoms, 576 k-points, spin-polarised): from 24 s to 93 s (both of those: 3 steps) on 16 vCPUs, summing to 6.6 min."]}}